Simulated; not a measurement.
{"formula": "Ba2NiPdN", "space_group": "P4/mmm", "property": "plasma frequency and Fermi velocity", "method": {"name": "r²SCAN", "program": "The DFT code and BoltzTraP2 26.3.1", "known_error": "In our tests on 28 metals, its plasma frequencies missed the measured ones by 13% in the median and were mostly too high, most of all in the magnets Fe and FeSn, at 1.7 and 2.6 times the measured."}, "notes": ["BoltzTraP2 interpolated the bands from 175 irreducible k-points. The sums over the Fermi surface are at 300 K, without spin–orbit coupling. The plasma frequency is Drude's, unscreened. All electrons are taken to have one mean free path λ, which isn't calculated. Correlations that make electrons heavier are left out."], "structure": {"cell": {"a": 5.707, "c": 3.529}, "sites": [["Ba", "2e", 0, 0.5, 0.5], ["Ni", "1a", 0, 0, 0], ["Pd", "1c", 0.5, 0.5, 0], ["N", "1b", 0, 0, 0.5]], "relaxed_in": "r²SCAN", "starting_structure": "a calculated one from the Alexandria database"}, "values": {"plasma_frequency_eV": 3.05, "rms_fermi_velocity_1e5_m_per_s": 4.9, "resistivity_times_mean_free_path_1e-16_ohm_m2": 26.4, "lowest_plasma_frequency_eV": 1.83, "highest_plasma_frequency_eV": 4.61, "resistivity_times_mean_free_path_along_best_axis_1e-16_ohm_m2": 11.7, "resistivity_times_mean_free_path_along_worst_axis_1e-16_ohm_m2": 70.3}, "ground_state": {"method": "r²SCAN", "program": "dft", "energy_above_hull_meV_per_atom": 52, "magnetic_order": "none"}, "notes_on_the_results": {"notes": ["The plasma frequency is 1.83 eV in the ab plane and 4.61 along c, with a root mean square of 3.05. On their own k-mesh, these sums have 0.34 states per eV and atom at the Fermi level.", "The resistivity times λ is 70.3 × 10⁻¹⁶ Ω m² in the ab plane and 11.7 along c, with a harmonic mean of 26.4."]}, "run_times": {"this_property": ["r²SCAN single point with band energies, 3 runs (5 atoms, 384 k-points): from 13 s (bands at 75 k-points) to 17 s (bands at 320 k-points) on 4 vCPUs (AMD EPYC), summing to 43 s.", "BoltzTraP2, band interpolation and Boltzmann transport, 2 runs (5 atoms, 5 bands): 4 s (175 irreducible k-points) and 6 s (75 irreducible k-points) on 4 vCPUs (AMD EPYC).", "Together these used 3.5 vCPU-minutes."]}}